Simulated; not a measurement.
{"formula": "NbFeRuIr", "space_group": "Pmmm", "property": "electric field gradients and quadrupole couplings", "method": {"name": "r²SCAN", "program": "dft", "known_error": "These runs use the DFT code's usual PAW data, as the ground state did."}, "notes": ["The gradients are for atoms at rest. Vzz is the tensor's principal value of largest size. A coupling is the size of eQVzz/h, for the isotope's tabulated quadrupole moment Q (Stone, IAEA, INDC(NDS)-0833, 2021).", "Spin–orbit coupling is left out, which can move the gradients at and beside Ir. In our tests it moved some heavy elements' by next to nothing, and Bi's in Bi₂Se₃ by over half.", "The gradients are those of the magnetic state, whose order, uneven filling of the orbitals or slight distortion can give a site a gradient or an asymmetry that the structure's symmetry forbids. Where it makes a site's atoms differ, the largest is given. An NQR line leaves out the hyperfine field of that order, which would split it.", "The remaining notes are on the crystal's structure and ground state.", "r²SCAN puts the magnetic metals Cr, Fe and Co too low in energy beside many of their compounds, so one that has been made can seem unstable, most of all where that element is among its competing phases.", "r²SCAN can give a metal moments that are too large, or that the real one lacks, and can choose the wrong order."], "caution": "Some of these results are doubtful; see the notes after them.", "structure": {"cell": {"a": 3.565, "b": 3.964, "c": 4.061}, "sites": [["Nb", "1a", 0, 0, 0], ["Fe", "1g", 0, 0.5, 0.5], ["Ru", "1f", 0.5, 0.5, 0], ["Ir", "1d", 0.5, 0, 0.5]], "relaxed_in": "r²SCAN", "starting_structure": "a calculated one from the Alexandria database"}, "values": {"sites": {"Nb": {"Vzz_1e21_V_per_m2": 1.8, "asymmetry": 0.01, "isotope": "93Nb", "quadrupole_coupling_size_MHz": 13.9, "highest_NQR_line_MHz": 2.31}, "Fe": {"Vzz_1e21_V_per_m2": 5.18, "asymmetry": 0.2}, "Ru": {"Vzz_1e21_V_per_m2": -6.59, "asymmetry": 0.98, "isotope": "101Ru", "quadrupole_coupling_size_MHz": 73.3, "highest_NQR_line_MHz": 19.5}, "Ir": {"Vzz_1e21_V_per_m2": 15.8, "asymmetry": 0.33, "Vzz_axis": "along a", "isotope": "191Ir", "quadrupole_coupling_size_MHz": 311, "highest_NQR_line_MHz": 158}}}, "ground_state": {"method": "r²SCAN", "program": "dft", "energy_above_hull_meV_per_atom": 67, "magnetic_order": "antiferromagnetic"}, "notes_on_the_results": {"notes": ["By Löwdin's projections in the DFT code, Ir's d orbitals hold 7.98 electrons, and dxy + dx²−y² − (dxz + dyz)/2 − dz² is −0.03, with z along the axis of Vzz. These counts move charge from anions to cations, so they compare only between sites with like neighbours, and to about 0.03 electron. A positive imbalance makes Vzz more positive, but uneven p orbitals, which aren't counted, often outweigh it.", "The gradient at Ir is less sure than the known error says.", "At Nb, Fe and Ru, a coarser mesh of k-points may change the gradient by up to a quarter, or by 0.04 × 10²¹ V/m² where it is small.", "Where the asymmetry is near 1, Vzz's sign and axis say little."]}, "run_times": {"this_property": ["r²SCAN single point with electric field gradients (8 atoms, 3,584 k-points, spin-polarised): 65 s on 16 vCPUs (Intel Xeon).", "r²SCAN single point with electric field gradients on a coarser k-mesh as a check (8 atoms, 1,536 k-points, spin-polarised): 1.9 min on 16 vCPUs (Intel Xeon).", "r²SCAN single point (8 atoms, 800 k-points, spin-polarised): 34 s on 16 vCPUs (AMD EPYC).", "Together these used 58 vCPU-minutes."]}}